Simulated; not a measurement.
{"formula": "CsInTe2", "space_group": "C2/c", "property": "relaxed structure and ground state", "method": {"name": "vdW-DF3-opt2", "program": "VASP 6.6.1", "in_general": "The crystal is relaxed with density functional theory in VASP, a plane-wave PAW code, using vdW-DF3-opt2, a nonlocal van der Waals functional, with spin. DFT starts from a learned potential's guess (PET-MAD or PET-OMat) where that lies near the starting structure, and from the starting structure too where the guess goes far. A few collinear magnetic orders are tried wherever a moment survives, and the relaxation keeps the starting symmetry unless such an order lowers it. All this is at 0 K, for perfectly ordered crystals, without zero-point energy, spin–orbit coupling or a Hubbard U. VASP gives the energies, forces and stresses, and our own optimiser moves the atoms and the cell, with the stress corrected for the finite cutoff.", "caveats": ["Spin–orbit coupling, which is left out, may narrow this gap. In our tests on 257 tellurides, pooled over methods from PBE and r²SCAN to hybrids and G₀W₀, it took 0.2 eV off the gap in the median, and up to 0.6."]}, "values": {"volume_Å3_per_atom": 42.79, "density_g_per_cm3": 4.88, "formation_energy_eV_per_atom": -0.722, "band_gap_eV": 1.33, "least_direct_gap_eV": 1.33, "magnetic_order": "none"}, "structure": {"cell": {"a": 12.366, "b": 12.366, "c": 18.171, "beta": 99.72}, "sites": [["Cs", "8f", 0.0335, 0.186, 0.3986], ["Cs", "8f", 0.2169, 0.4351, 0.1137], ["In", "8f", 0.1028, 0.1866, 0.664], ["In", "8f", 0.1471, 0.4375, 0.8323], ["Te", "4e", 0, 0.4168, 0.25], ["Te", "4e", 0, 0.9572, 0.25], ["Te", "8f", 0.0495, 0.3122, 0.9319], ["Te", "8f", 0.203, 0.0586, 0.5659], ["Te", "8f", 0.2307, 0.1877, 0.253]], "relaxed_in": "vdW-DF3-opt2", "starting_structure": "a measured one from the Crystallography Open Database", "before_relaxation": {"space_group": "C2/c", "cell": {"a": 12.355, "b": 12.362, "c": 18.105, "beta": 99.89}, "sites": [["Cs", "8f", 0.0361, 0.1874, 0.3966], ["Cs", "8f", 0.2154, 0.4372, 0.1108], ["In", "8f", 0.1031, 0.1877, 0.6654], ["In", "8f", 0.1458, 0.4369, 0.8336], ["Te", "4e", 0, 0.4222, 0.25], ["Te", "4e", 0, 0.9527, 0.25], ["Te", "8f", 0.0461, 0.3127, 0.9304], ["Te", "8f", 0.2049, 0.0614, 0.5698], ["Te", "8f", 0.235, 0.1878, 0.2507]]}}, "measured": ["Measured at an unlisted temperature: a = 12.355 Å, b = 12.362 Å, c = 18.105 Å and β = 99.89° (Lin et al., Inorganic Chemistry, 2013; COD 4336326). The relaxed volume is 0.5% larger. In the measured cell, the relaxed fractional coordinates put every atom within 0.08 Å of its measured place."], "notes_on_the_results": {"notes": ["Relaxed CsInTe₂: space group C2/c, 32 atoms in the primitive cell, 42.79 Å³ per atom, 4.88 g/cm³", "Neighbours: Cs1 has 8 Te at 3.74 to 4.51 Å and 2 Cs at 4.35 and 4.41 Å. Cs2 has 8 Te at 3.88 to 4.51 Å, 2 Cs at 4.35 and 4.41 Å and 2 In at 4.49 and 4.53 Å. In1 and In2 have 4 Te at 2.80 to 2.82 Å [InTe₄ tetrahedron, angles 100 to 115°]. Te1, Te2 and Te5 have 2 In at 2.81 Å (100 to 101° apart) and 4 Cs at 3.88 to 3.96 Å. Te3 has 2 In at 2.80 and 2.81 Å (103° apart) and 4 Cs (2 at 3.75 to 3.90 and 2 at 4.38 to 4.51 Å). Te4 has 2 In at 2.82 Å (101° apart) and 4 Cs at 3.74 to 4.51 Å.", "Formation energy: −0.722 eV per atom, from bcc Cs (space group Im-3m), tetragonal In (space group I4/mmm) and trigonal Te (space group P3_121).", "Magnetism: no moments survive from a start with parallel spins.", "Band gap (vdW-DF3-opt2): 1.33 eV, direct, at Γ. Spin–orbit coupling, which is left out, may narrow this gap. In our tests on 257 tellurides, pooled over methods from PBE and r²SCAN to hybrids and G₀W₀, it took 0.2 eV off the gap in the median, and up to 0.6."]}, "run_times": {"this_calculation": ["The learned potential PET-MAD, first guess at the structure, which DFT may not use (32 atoms): 13 s on 4 vCPUs (AMD EPYC).", "VASP, vdW-DF3-opt2 single point (32 atoms, 4 k-points, spin-polarised, light settings): 4.2 min on 32 vCPUs (AMD EPYC).", "The learned potential PET-OMat, finite-difference Hessian to precondition DFT's relaxation, 2 runs (32 atoms): 10 s each on 4 vCPUs (Intel Xeon).", "VASP, vdW-DF3-opt2 relaxation, 2 runs (32 atoms): 15 min (4 k-points, 4 steps) and 24 min (18 k-points, 3 steps) on 32 vCPUs.", "VASP, vdW-DF3-opt2 single point with band energies (32 atoms, 9 k-points, bands at 85 k-points): 50 min on 32 vCPUs (AMD EPYC).", "Together these used 50 vCPU-hours."]}}